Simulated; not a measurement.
{"formula": "CoRh6Zn", "space_group": "C2/m", "property": "magnetocrystalline anisotropy and orbital moments", "method": {"name": "r²SCAN with spin–orbit coupling, in the projected form, by second variation, summed by tetrahedra", "program": "dft", "known_error": "On 20 ferromagnetic metals in our tests, given their measured structures and orders, it had the measured easy direction for 16 and the anisotropy constant within a factor of two for 10, but another order can reverse its sign. r²SCAN has no unique form for spins that can tilt. On 60 random magnets with small cells, in the DFT code but with smearing, older PAW data and coarser k-meshes, the spin–orbit part in its multicollinear form, which we trust less, differed from the projected form's by a median of 21%, and had the other sign for 6. In the projected form, second variation came within 10% of self-consistent runs for 56 of the 58 of those that had both."}, "notes": ["The anisotropy is for 0 K, and includes the dipolar energy. We haven't tested the orbital moments against measurements.", "An element's sites are numbered as they come in the structure.", "The remaining notes are on the crystal's structure and ground state.", "r²SCAN puts the magnetic metals Cr, Fe and Co too low in energy beside many of their compounds, so one that has been made can seem unstable, most of all where that element is among its competing phases.", "r²SCAN can give a metal moments that are too large, or that the real one lacks, and can choose the wrong order."], "values": {"anisotropy_constant_MJ_per_m3": 0.17, "anisotropy_energy_meV_per_magnetic_atom": 0.11, "easy_axis": "[1 0 0.80]", "hard_axis": "[−0.37 0 1]", "direction_is_clear_of_the_k_point_error": true, "orbital_moments_μB": {"spins along [1 0 0.80]": {"Co": 0.086, "Rh1": 0.008, "Rh2": 0.023}, "spins along b": {"Co": 0.085, "Rh1": 0.01, "Rh2": 0.027}}}, "structure": {"cell": {"a": 8.397, "b": 3.778, "c": 7.571, "beta": 116.82}, "sites": [["Co", "2a", 0, 0, 0], ["Rh", "4i", 0.2483, 0, 0.3729], ["Rh", "4i", 0.252, 0, 0.8777], ["Rh", "4i", 0.5, 0, 0.7534], ["Zn", "2c", 0, 0, 0.5]], "relaxed_in": "r²SCAN", "starting_structure": "a calculated one from the Alexandria database"}, "ground_state": {"method": "r²SCAN", "program": "dft", "energy_above_hull_meV_per_atom": 26, "magnetic_order": "antiferromagnetic"}, "notes_on_the_results": {"notes": ["In the calculated order, spins are parallel out to 4.60 Å, and opposed in half of the Co–Co pairs at 7.06 Å and in half at 7.56 Å. The real crystal's pattern can be another.", "Spin–orbit coupling is added to the collinear state by second variation. In r²SCAN the spin moments within atomic spheres are Co ±2.17, Rh1 ±0.09, Rh2 ±0.34, Rh3 ±0.10 μB. The magnetic atoms are taken to be those of Co.", "The easiest direction is [1 0 0.80]. Spins along b cost 0.111 meV per magnetic atom more, and along [−0.37 0 1], the hardest, 0.134. The barrier between the first two is K = 0.166 MJ/m³, to within about 0.079 from the k-points and how they are summed.", "In meV per magnetic atom, the energy along b less that along [1 0 0.80] is made of +0.030 from spin–orbit coupling in second variation with smearing, +0.105 from removing the smearing and −0.024 from the dipolar fields between the atoms (without a sample's shape). Half the change in each element's spin–orbit energy is Co −0.034, Rh +0.048, Zn +0.002. That splits what two elements cause together equally between them, and would add up to the first part if second order were exact. Here the shares add up to +0.016, which is far from it, so they are at best a rough guide to which element causes the anisotropy.", "Orbital moments are means over a site's atoms, projected on orthogonalised (Löwdin) atomic orbitals, in second variation, and positive where parallel to the atom's spin.", "The dipolar part is summed over the spin density of the run without spin–orbit coupling. It leaves out each atom's field on itself, taking an atom to be all the points that lie nearest to it.", "In its projected form, r²SCAN sees the spin density only along the direction that is being tested, so a tilt of the spins away from that direction has no exchange field.", "The finest k-mesh has 1,800 points. The directions' energies are summed on it by tetrahedra, which have no smearing but converge more slowly with the k-mesh. The density, the spin and orbital moments and the elements' shares have a Gaussian smearing of 0.1 eV. The PAW data and the cutoff, of 561 eV, are the defaults of the DFT code."]}, "run_times": {"this_property": ["r²SCAN single point (16 atoms, 225 k-points, spin-polarised): 33 s on 8 vCPUs (Intel Xeon).", "NumPy and SciPy, dipolar sum over the spin density: 4 s on 8 vCPUs (Intel Xeon).", "r²SCAN single point with force-theorem magnetic anisotropy, continued from the converged state (16 atoms, 225 k-points, 1,800-point k-mesh for the non-self-consistent bands, spin-polarised): 8.4 min on 8 vCPUs (Intel Xeon).", "Together these used 72 vCPU-minutes."]}}